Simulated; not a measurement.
{"formula": "C3H9Al3NO14P3", "space_group": "Cc", "property": "effective masses", "method": {"name": "r²SCAN+rVV10 without spin–orbit coupling or phonons, as the bare bands' conductivity masses, averaged over each edge's carriers at 300 K", "program": "The DFT code and BoltzTraP2 26.3.1"}, "notes": ["A carrier's mass is the harmonic mean over directions.", "The distance to the next band is the least at one k-point, among the states within 0.1 eV of the edge.", "A density-of-states mass gives the effective density of states at 300 K, and can lie under the conductivity mass where a band isn't parabolic.", "Values are capped at 50 mₑ. A heavier mass is only rough, and the interpolation's noise can make it far too light.", "Coordinates of k are in the reciprocal axes of the conventional cell.", "The remaining notes are on the crystal's structure and ground state.", "The gap in r²SCAN+rVV10 is typically 20 to 30% too narrow, by our tests."], "caution": "Some of these results are doubtful; see the notes after them.", "structure": {"cell": {"a": 12.875, "b": 12.449, "c": 8.555, "beta": 95.66}, "sites": [["N", "4a", 0.0021, 0.2458, -0.0043], ["H", "4a", 0.0227, 0.1132, 0.851], ["H", "4a", 0.0242, 0.2403, 0.7571], ["H", "4a", 0.0706, 0.4493, 0.7409], ["H", "4a", 0.1333, 0.2001, 0.8862], ["H", "4a", 0.1448, 0.2787, 0.1116], ["H", "4a", 0.3555, 0.3282, 0.478], ["H", "4a", 0.3632, 0.2042, 0.5807], ["H", "4a", 0.3622, 0.208, 0.371], ["H", "4a", 0.4683, 0.0299, 0.3236], ["Al", "4a", 0.1001, 0.3912, 0.4175], ["Al", "4a", 0.2339, 0.0226, 0.2135], ["Al", "4a", 0.367, 0.3661, 0.9121], ["C", "4a", 0.0486, 0.1966, 0.8654], ["C", "4a", 0.0606, 0.2871, 0.1154], ["C", "4a", 0.3889, 0.2478, 0.4815], ["P", "4a", 0.1149, 0.1398, 0.4662], ["P", "4a", 0.2512, 0.4836, 0.1788], ["P", "4a", 0.3608, 0.1259, 0.9602], ["O", "4a", -0.0017, 0.1223, 0.4768], ["O", "4a", 0.0238, 0.3334, 0.2285], ["O", "4a", 0.044, 0.468, 0.8419], ["O", "4a", 0.1453, 0.2562, 0.4781], ["O", "4a", 0.1422, 0.0906, 0.3101], ["O", "4a", 0.1589, 0.4517, 0.6031], ["O", "4a", 0.1747, 0.0786, 0.6017], ["O", "4a", 0.216, 0.4178, 0.3132], ["O", "4a", 0.2951, 0.1148, 0.1002], ["O", "4a", 0.2936, 0.4082, 0.059], ["O", "4a", 0.3407, 0.4405, 0.741], ["O", "4a", 0.3302, 0.2319, 0.8771], ["O", "4a", 0.3329, 0.0318, 0.8452], ["O", "4a", 0.4755, 0.1207, 0.0164]], "relaxed_in": "r²SCAN+rVV10", "starting_structure": "a calculated one from the Materials Project"}, "values": {"electron_mass_mₑ": 15, "electron_masses_by_direction_mₑ": {"at 6° from [101]": 8.5, "along b": 19, "at 17° from [10−1]": 31}, "electron_density_of_states_mass_mₑ": 9.8, "effective_density_of_conduction_states_at_300_K_per_cm3": 7.7e+20, "conduction_bottom_at": "near k = (0, 0.56, 0)", "distance_to_the_next_conduction_band_eV": 0.0, "hole_mass_mₑ": 20, "hole_masses_by_direction_mₑ": {"along c": 7.9, "along b": 39, "normal to the bc plane": "over 50"}, "hole_density_of_states_mass_mₑ": 12, "effective_density_of_valence_states_at_300_K_per_cm3": 1e+21, "valence_top_at": "Γ", "distance_to_the_next_valence_band_eV": 0.0}, "ground_state": {"method": "r²SCAN+rVV10", "program": "dft", "energy_above_hull_meV_per_atom": 67, "magnetic_order": "none"}, "notes_on_the_results": {"notes": ["Holes, whose edge lies at Γ: 7.90 mₑ along c, 39.3 along b and 610 normal to the bc plane, with a harmonic mean of 19.5. Their density-of-states mass, with all bands and valleys, is 11.8 mₑ. At the edge's own wavevector, the next band lies 0.10 eV lower. Among the states within 0.1 eV of the edge, that vertical distance falls to zero."], "on_the_method": {"known_error": "We have no test on bands as narrow as its electrons' and holes', whose masses depend strongly on the functional, and whose real carriers often hop as small polarons."}}, "run_times": {"this_property": ["r²SCAN+rVV10 single point with band energies, 6 runs (66 atoms, 18 k-points): from 16 s (bands at 1 k-point) to 3.5 min (bands at 320 k-points) on 16 vCPUs (AMD EPYC), summing to 9.6 min.", "BoltzTraP2, band interpolation and Boltzmann transport (66 atoms, 5 bands, 154 irreducible k-points): 3 s on 4 vCPUs (AMD EPYC).", "Together these used 2.6 vCPU-hours."]}}